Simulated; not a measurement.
{"material": "amorphous SiO₂/largely crystalline HfO₂ with an oxide layer of 75% Mg and 25% Ta", "family": "dipole layers between amorphous silica and largely crystalline hafnia", "design": {"dopant": "Mg", "codopant": "Ta", "share": 25}, "added_cations_1e14_per_cm2": {"Mg": 5.44, "Ta": 1.81}, "method": "Learned potentials made this structure. NEP89 quenched the two films, and PET-MAD relaxed them, and then, with every mass set to 25 u, melted the middle of the stack at 5000 K, held it at 3200 K for 4.5 ps, cooled it to 1400 K in 9 ps and then to 100 K, and relaxed it. r²SCAN at 500 eV (PAW, Γ point, dipole correction) then relaxed it for up to 12 steps, towards 0.12 eV/Å. Atoms tagged 0 stayed where the potentials put them, and those tagged 2 moved as one body. The undoped stacks' and crystalline oxides' values were calculated beforehand in the DFT code, with the same PAW files. A threshold shift is the vacuum step of a blank, which is the same stack with a layer of HfO₂, less this stack's.", "check_against_measurements": "This method missed its check: for six elements, differences between mean shifts were 0.32 V off, where 0.25 was allowed and predicting no change gives 0.44. That supports a large change's direction, and not its size. The other quantities are unchecked.", "limits": "There is no silicon channel, gate metal or fixed charge, and the layer was put at the interface by hand. The potentials have no explicit long-range electrostatics. PET-MAD's energies favour large dipoles more than r²SCAN's do, so it probably exaggerates differences between layers. The slab's free faces can set its gap. The melt's height is fixed by an assumed volume for each oxide, which the added thickness mostly repeats.", "note": "This is one small glass. Its step scatters from glass to glass by 0.6 to 1.2 V, depending on the layer, so only the mean of many is a prediction. A state's shares are as the DFT code divides it among the atoms, and another division would give other shares.", "zero_of_the_shifts": "The blank only adds HfO₂ to HfO₂, which should shift nothing, yet its vacuum step lies 0.26 ± 0.05 V from that of the stack with no layer, for an unknown cause. So the zero of these shifts is unsure by about that much, and those from the blank were mostly more negative than the measured ones.", "threshold_shift_of_all_cells_V": {"mean": -0.267, "standard_error": 0.081, "cells": 128, "mean_from_the_stack_with_no_layer": -0.003}, "r2SCAN": {"vacuum_step_hafnia_less_silica_eV": -1.679, "slab_gap_eV": 3.602, "highest_filled_state_shares": {"O": 0.96, "Si": 0.01, "Hf": 0.02, "Mg": 0.01, "Ta": 0.0}, "lowest_empty_state_shares": {"O": 0.38, "Si": 0.01, "Hf": 0.12, "Mg": 0.0, "Ta": 0.48}, "threshold_shift_V": -0.324, "largest_force_left_eV_per_angstrom": 0.556, "dopants": {"Mg": {"effective_coordination_number": 4.07, "oxygen_bond_angstrom": 2.008, "share_of_its_oxygens_on_Si": 0.37, "share_of_its_oxygens_on_Hf": 0.68}, "Ta": {"effective_coordination_number": 4.55, "oxygen_bond_angstrom": 1.922, "share_of_its_oxygens_on_Si": 0.4, "share_of_its_oxygens_on_Hf": 0.5}}, "Si_O_Si_bridges": 39, "oxygens_on_one_Si": 18, "O_O_bonds": 0}, "structure_from_the_learned_potentials": {"cell_angstrom": [10.5, 10.5, 29.0], "elements": "O O Si O Si Si Si O O O O Si O O O O O O O Si O Si O Si O Si Si O O Si O Si O O O O O Si O O Si O Si Si O O Si O O O O Si Si O O O Si O Si O O O O O O O O Si O Si Si O Hf O O Hf O Hf O O Hf O Hf O O O O O Hf Hf O O Hf O O O O Hf O O Hf O O O O O O O Hf Hf O O O O Hf O Hf O Hf Hf O O Hf Hf Hf O O Hf O O Hf O Hf O O O O Hf O Hf O O O O O O O Mg Ta O Mg O Mg Mg Mg O O O O O Mg O Ta", "tags": "0111000110110110100101010110110110111100010001011111101100011000100111012211111112222121122112112121121111221221212222211222112122222111221121211111111111111111111", "positions_angstrom": [[1.367, 3.552, 9.174], [2.302, 4.561, 11.352], [6.948, 4.805, 9.679], [4.539, 6.645, 12.31], [2.68, 0.043, 7.379], [1.785, 3.06, 7.678], [7.221, 2.867, 6.063], [5.647, 1.163, 13.251], [8.785, 8.633, 10.829], [1.906, 1.447, 7.611], [6.227, 8.5, 11.32], [4.189, 9.457, 14.819], [5.672, 4.278, 8.766], [9.635, 6.832, 13.864], [3.11, 0.201, 14.615], [3.459, 10.0, 8.725], [8.438, 7.19, 19.17], [0.466, 3.497, 6.752], [2.461, 7.602, 8.704], [1.693, 0.996, 14.837], [6.526, 1.433, 5.661], [0.498, 7.68, 13.368], [8.234, 2.994, 7.415], [7.392, 9.46, 10.722], [9.153, 5.465, 6.685], [4.762, 8.205, 11.982], [0.369, 1.465, 12.077], [6.089, 9.77, 6.895], [7.41, 0.292, 11.634], [7.12, 0.414, 13.261], [8.081, 5.749, 9.003], [10.235, 9.357, 10.895], [1.715, 2.009, 11.402], [5.876, 3.805, 6.276], [0.713, 0.884, 13.552], [0.274, 8.889, 12.348], [6.427, 5.63, 10.976], [2.388, 3.18, 10.484], [10.291, 7.312, 7.998], [7.688, 7.738, 7.473], [4.943, 3.433, 7.586], [7.296, 9.474, 14.013], [8.811, 6.591, 7.806], [9.366, 3.856, 6.532], [3.839, 0.305, 6.231], [3.677, 8.567, 10.851], [5.399, 0.698, 6.628], [3.912, 2.769, 10.37], [10.159, 5.037, 11.182], [8.367, 4.402, 12.979], [4.568, 9.082, 13.296], [1.055, 5.234, 12.052], [9.022, 3.907, 11.524], [5.242, 8.067, 8.685], [7.868, 3.63, 10.427], [0.73, 4.641, 13.55], [3.756, 8.474, 9.257], [8.5, 3.417, 5.143], [6.584, 8.789, 8.063], [4.162, 2.405, 16.58], [1.415, 6.75, 12.404], [1.533, 9.385, 7.082], [3.312, 3.668, 7.376], [7.314, 9.8, 9.112], [8.129, 1.408, 14.031], [0.505, 9.265, 9.475], [5.182, 1.82, 7.818], [4.86, 5.633, 18.736], [9.778, 2.63, 12.073], [5.745, 5.574, 12.455], [1.046, 8.33, 8.261], [10.153, 0.434, 11.091], [8.327, 9.715, 22.323], [4.829, 0.651, 23.85], [6.545, 6.191, 13.806], [8.85, 6.447, 17.396], [1.26, 9.537, 20.182], [2.085, 7.537, 16.357], [7.725, 2.49, 17.926], [5.123, 1.833, 19.634], [8.526, 0.426, 18.621], [10.074, 5.583, 22.041], [1.322, 4.464, 22.327], [3.077, 0.327, 22.038], [3.075, 5.575, 22.032], [10.009, 4.637, 18.261], [10.077, 0.332, 22.03], [7.879, 7.742, 16.266], [9.86, 3.182, 19.718], [6.576, 7.051, 23.423], [1.324, 0.649, 23.851], [1.941, 5.499, 16.486], [6.788, 2.96, 19.664], [1.322, 3.091, 23.801], [1.141, 8.152, 14.752], [0.225, 7.058, 17.519], [4.821, 3.093, 23.805], [8.285, 2.184, 15.854], [3.074, 3.049, 21.845], [6.492, 2.985, 15.415], [6.645, 8.429, 19.743], [8.324, 5.903, 23.857], [9.893, 3.256, 15.354], [1.305, 3.946, 20.171], [1.168, 6.822, 19.958], [8.397, 9.5, 20.247], [10.075, 8.306, 21.844], [6.575, 8.304, 21.84], [1.258, 0.026, 18.181], [10.076, 7.053, 23.429], [4.826, 5.902, 23.846], [1.112, 0.516, 16.248], [10.077, 3.056, 21.843], [2.637, 3.75, 18.101], [3.077, 7.048, 23.42], [3.076, 8.3, 21.836], [10.077, 1.799, 23.425], [6.577, 0.332, 22.033], [6.577, 1.797, 23.428], [3.296, 2.738, 19.708], [8.429, 0.383, 16.576], [8.327, 0.65, 23.851], [1.326, 9.714, 22.322], [3.076, 1.798, 23.429], [10.204, 8.181, 19.76], [4.785, 9.278, 20.108], [8.325, 8.345, 23.796], [1.369, 5.402, 18.56], [4.825, 8.343, 23.794], [8.328, 3.091, 23.798], [4.825, 4.46, 22.326], [6.577, 5.579, 22.035], [8.326, 4.466, 22.328], [2.863, 1.008, 18.904], [6.661, 9.886, 18.291], [9.979, 9.512, 18.25], [1.328, 8.343, 23.795], [4.827, 9.714, 22.322], [3.392, 6.331, 18.669], [6.014, 4.855, 15.364], [1.328, 5.902, 23.852], [5.86, 6.716, 19.32], [6.571, 3.053, 21.847], [8.216, 4.327, 20.223], [2.39, 8.842, 17.854], [4.847, 4.363, 19.877], [3.793, 8.076, 15.546], [7.827, 7.644, 14.256], [2.97, 3.708, 16.122], [5.443, 4.082, 12.908], [4.75, 0.156, 18.67], [2.054, 2.597, 14.921], [5.085, 1.566, 15.099], [2.902, 8.114, 19.81], [7.092, 9.529, 16.179], [10.396, 1.553, 18.697], [5.29, 10.2, 15.761], [4.065, 4.76, 15.065], [5.542, 5.102, 17.349], [8.256, 1.712, 20.218], [5.062, 2.478, 11.892], [8.226, 5.188, 15.805], [9.532, 4.786, 14.363]]}, "structure_after_r2SCAN": {"cell_angstrom": [10.5, 10.5, 29.0], "elements": "O O Si O Si Si Si O O O O Si O O O O O O O Si O Si O Si O Si Si O O Si O Si O O O O O Si O O Si O Si Si O O Si O O O O Si Si O O O Si O Si O O O O O O O O Si O Si Si O Hf O O Hf O Hf O O Hf O Hf O O O O O Hf Hf O O Hf O O O O Hf O O Hf O O O O O O O Hf Hf O O O O Hf O Hf O Hf Hf O O Hf Hf Hf O O Hf O O Hf O Hf O O O O Hf O Hf O O O O O O O Mg Ta O Mg O Mg Mg Mg O O O O O Mg O Ta", "tags": "0111000110110110100101010110110110111100010001011111101100011000100111012211111112222121122112112121121111221221212222211222112122222111221121211111111111111111111", "positions_angstrom": [[1.367, 3.552, 9.174], [2.223, 4.776, 11.241], [6.871, 4.916, 9.7], [4.384, 6.854, 12.347], [2.68, 0.043, 7.379], [1.785, 3.06, 7.678], [7.221, 2.867, 6.063], [5.507, 1.416, 13.172], [8.75, 8.802, 10.916], [1.906, 1.447, 7.611], [6.183, 8.63, 11.363], [3.984, 9.692, 14.737], [5.672, 4.278, 8.766], [9.621, 7.148, 13.866], [2.803, 0.277, 14.455], [3.459, 10.0, 8.725], [7.847, 7.555, 19.022], [0.466, 3.497, 6.752], [2.461, 7.602, 8.704], [1.507, 1.239, 14.607], [6.526, 1.433, 5.661], [0.468, 7.93, 13.3], [8.234, 2.994, 7.415], [7.342, 9.588, 10.736], [9.153, 5.465, 6.685], [4.687, 8.393, 11.984], [0.262, 1.656, 11.924], [6.089, 9.77, 6.895], [7.292, 0.479, 11.551], [6.99, 0.694, 13.166], [8.081, 5.749, 9.003], [10.207, 9.526, 10.847], [1.7, 2.172, 11.434], [5.876, 3.805, 6.276], [0.438, 1.075, 13.425], [0.29, 9.161, 12.301], [6.168, 5.841, 10.843], [2.362, 3.329, 10.497], [10.291, 7.312, 7.998], [7.688, 7.738, 7.473], [4.943, 3.433, 7.586], [7.18, 9.781, 13.953], [8.811, 6.591, 7.806], [9.366, 3.856, 6.532], [3.839, 0.305, 6.231], [3.633, 8.697, 10.827], [5.399, 0.698, 6.628], [3.893, 2.959, 10.372], [10.062, 5.298, 11.163], [8.579, 4.665, 13.209], [4.477, 9.311, 13.256], [0.988, 5.456, 11.966], [8.961, 4.198, 11.682], [5.242, 8.067, 8.685], [7.688, 3.881, 10.7], [0.736, 4.806, 13.447], [3.756, 8.474, 9.257], [8.5, 3.417, 5.143], [6.584, 8.789, 8.063], [3.796, 2.729, 16.467], [1.351, 6.97, 12.331], [1.533, 9.385, 7.082], [3.312, 3.668, 7.376], [7.314, 9.8, 9.112], [7.981, 1.779, 13.837], [0.505, 9.265, 9.475], [5.182, 1.82, 7.818], [4.465, 6.002, 18.328], [9.714, 2.832, 11.884], [5.627, 5.835, 12.372], [1.046, 8.33, 8.261], [10.124, 0.619, 10.882], [7.841, 10.145, 22.03], [4.343, 1.081, 23.558], [6.517, 6.458, 13.626], [8.255, 6.628, 17.304], [0.779, 9.885, 19.897], [2.03, 7.698, 16.25], [7.504, 2.909, 17.747], [4.662, 2.3, 19.309], [8.109, 0.799, 18.412], [9.588, 6.013, 21.749], [0.837, 4.894, 22.034], [2.591, 0.757, 21.746], [2.589, 6.004, 21.74], [9.498, 4.924, 18.036], [9.591, 0.762, 21.738], [7.419, 7.929, 16.091], [9.345, 3.493, 19.458], [6.091, 7.48, 23.131], [0.839, 1.079, 23.559], [1.035, 5.637, 15.953], [6.327, 3.407, 19.347], [0.836, 3.521, 23.509], [1.185, 8.41, 14.644], [-0.375, 7.322, 17.428], [4.336, 3.523, 23.513], [8.082, 2.589, 15.635], [2.589, 3.479, 21.552], [6.198, 3.253, 15.315], [6.156, 8.847, 19.478], [7.838, 6.333, 23.565], [9.916, 3.436, 15.42], [0.831, 4.336, 19.88], [0.904, 7.196, 19.599], [7.943, 9.891, 19.974], [9.59, 8.736, 21.552], [6.09, 8.734, 21.548], [0.828, 0.372, 17.925], [9.591, 7.483, 23.137], [4.34, 6.331, 23.554], [0.881, 0.999, 16.055], [9.591, 3.486, 21.551], [1.993, 3.98, 17.738], [2.591, 7.478, 23.127], [2.59, 8.73, 21.544], [9.592, 2.229, 23.132], [6.092, 0.762, 21.741], [6.091, 2.227, 23.136], [2.797, 3.128, 19.404], [8.044, 0.794, 16.368], [7.841, 1.079, 23.558], [0.84, 10.144, 22.03], [2.59, 2.228, 23.137], [9.777, 8.473, 19.43], [4.319, 9.813, 19.86], [7.84, 8.775, 23.504], [0.817, 5.688, 18.241], [4.339, 8.772, 23.502], [7.842, 3.521, 23.506], [4.34, 4.89, 22.034], [6.091, 6.009, 21.742], [7.84, 4.896, 22.036], [2.401, 1.348, 18.714], [6.25, 10.285, 18.047], [9.544, 9.842, 17.973], [0.842, 8.773, 23.503], [4.342, 10.144, 22.03], [2.968, 6.39, 17.708], [5.885, 5.145, 15.164], [0.842, 6.332, 23.56], [4.954, 7.337, 19.06], [6.085, 3.482, 21.555], [7.731, 4.749, 19.944], [1.992, 9.15, 17.601], [4.291, 4.812, 19.504], [3.729, 8.3, 15.526], [7.767, 7.917, 14.105], [2.592, 3.972, 15.86], [5.308, 4.385, 12.98], [4.338, 0.618, 18.35], [2.116, 2.763, 14.49], [4.798, 1.889, 14.973], [2.474, 8.674, 19.583], [6.807, 9.816, 15.996], [9.992, 1.846, 18.542], [5.0, 10.554, 15.66], [3.83, 5.197, 15.237], [5.631, 5.504, 17.285], [7.744, 2.105, 19.996], [5.076, 2.77, 11.848], [8.027, 5.295, 15.678], [9.813, 5.112, 14.627]]}, "run_times": ["melt and quench of 2 cells with the learned potential PET-MAD, 64 runs (163 atoms): 2,509 to 5,820 s each on 4 vCPUs (AMD EPYC, Intel Xeon).", "r²SCAN relaxation, 128 runs (163 atoms): 96 to 949 s each on 16 vCPUs (AMD EPYC, Intel Xeon).", "HSE06 single point, 4 runs (163 atoms): 372 to 1,101 s each on 16 vCPUs (AMD EPYC, Intel Xeon)."]}